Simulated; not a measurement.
{"formula": "C18H34CoN4O14", "space_group": "P-1", "property": "effective masses", "method": {"name": "r²SCAN+rVV10 without spin–orbit coupling or phonons, as the bare bands' conductivity masses, averaged over each edge's carriers at 300 K", "program": "The DFT code and BoltzTraP2 26.3.1"}, "notes": ["A carrier's mass is the harmonic mean over directions.", "The distance to the next band is the least at one k-point, among the states within 0.1 eV of the edge.", "A density-of-states mass is that of one band with both spins which would hold as many carriers.", "The moments are held in their order, which a real crystal may have lost at 300 K. Another order, even of nearly the same energy, can halve or double a heavy mass.", "Values are capped at 50 mₑ. A heavier mass is only rough, and the interpolation's noise can make it far too light.", "Coordinates of k are in the reciprocal axes of the conventional cell.", "The remaining notes are on the crystal's structure and ground state.", "Without a U, the gap in r²SCAN+rVV10 of a compound with moments on an open d shell can be several times too narrow.", "r²SCAN+rVV10 can choose the wrong magnetic order, or give one to a crystal that really has none."], "caution": "Some of these results are doubtful; see the notes after them.", "structure": {"cell": {"a": 7.285, "b": 9.028, "c": 10.28, "alpha": 92.8, "beta": 94.49, "gamma": 113.15}, "sites": [["N", "2i", 0.1807, 0.9609, 0.369], ["N", "2i", 0.2547, 0.1906, 0.5086], ["H", "2i", 0.0794, 0.6712, 0.9409], ["H", "2i", 0.11, 0.7572, 0.2439], ["H", "2i", 0.1365, 0.5043, 0.1159], ["H", "2i", 0.1423, 0.0199, 0.2945], ["H", "2i", 0.1861, 0.5995, 0.419], ["H", "2i", 0.1787, 0.5975, 0.687], ["H", "2i", 0.2313, 0.2511, 0.431], ["H", "2i", 0.3188, 0.9067, 0.0461], ["H", "2i", 0.3213, 0.2542, 0.5969], ["H", "2i", 0.3271, 0.0182, 0.6907], ["H", "2i", 0.3508, 0.7823, 0.7717], ["H", "2i", 0.3897, 0.0913, 0.0179], ["H", "2i", 0.3657, 0.6555, 0.9875], ["H", "2i", 0.3942, 0.4069, 0.7957], ["H", "2i", 0.4314, 0.6741, 0.6571], ["H", "2i", 0.4109, 0.5445, 0.2773], ["H", "2i", 0.4632, 0.7311, 0.128], ["Co", "1a", 0, 0, 0], ["C", "2i", 0.0831, 0.3762, 0.0846], ["C", "2i", 0.1205, 0.2857, 0.1973], ["C", "2i", 0.1609, 0.8063, 0.3444], ["C", "2i", 0.1725, 0.3511, 0.9607], ["C", "2i", 0.2014, 0.7226, 0.4413], ["C", "2i", 0.2406, 0.0399, 0.4907], ["C", "2i", 0.2639, 0.7991, 0.5703], ["C", "2i", 0.2826, 0.9558, 0.5934], ["C", "2i", 0.3085, 0.7094, 0.678], ["O", "2i", 0.0553, 0.1331, 0.1814], ["O", "2i", 0.1324, 0.2091, 0.9139], ["O", "2i", 0.2124, 0.3672, 0.3023], ["O", "2i", 0.2782, 0.4743, 0.9067], ["O", "2i", 0.2834, 1.0007, 0.0531], ["O", "2i", 0.4161, 0.7593, 0.0436], ["O", "2i", 0.4724, 0.3618, 0.7439]], "relaxed_in": "r²SCAN+rVV10", "starting_structure": "a measured one from the Crystallography Open Database"}, "values": {"electron_mass_mₑ": "over 50", "electron_masses_by_direction_mₑ": {"at 16° from [1−10]": "over 50", "at 14° from [11−1]": "over 50", "at 21° from [111]": "over 50"}, "electron_density_of_states_mass_mₑ": 14, "effective_density_of_conduction_states_at_300_K_per_cm3": 1.4e+21, "conduction_bottom_at": "Γ", "distance_to_the_next_conduction_band_of_its_spin_eV": 0.2, "distance_to_the_conduction_bottom_of_the_other_spin_eV": 0.2, "hole_mass_mₑ": "over 50", "hole_masses_by_direction_mₑ": {"along b": "over 50", "at 7° from the normal to the bc plane": "over 50", "normal to the ab plane": "over 50"}, "hole_density_of_states_mass_mₑ": 15, "effective_density_of_valence_states_at_300_K_per_cm3": 1.5e+21, "valence_top_at": "zone-boundary point k = (0, 0.5, −0.5)", "distance_to_the_next_valence_band_of_its_spin_eV": 0.03, "distance_to_the_valence_top_of_the_other_spin_eV": 0.61}, "ground_state": {"method": "r²SCAN+rVV10", "program": "dft", "energy_above_hull_meV_per_atom": 94, "magnetic_order": "ferromagnetic", "kind_of_order_is_decided_in_this_method": false}, "notes_on_the_results": {"notes": ["The conduction band comes within 0.02 eV of its bottom at the zone-boundary point k = (0, 0.5, −0.5) too.", "Electrons, whose edge lies at Γ: 2400 mₑ at 16° from [1−10], 4400 at 14° from [11−1] and 5800 at 21° from [111], with a harmonic mean of 3700. Their band comes within 0.02 eV of that edge at the zone-boundary point k = (0, 0.5, −0.5), where the gap counts as direct. Their density-of-states mass, that of one band with both spins which would hold as many carriers as all their valleys do, is 14.5 mₑ. At the edge's own wavevector, the next band of its spin lies 0.29 eV higher. Among the states within 0.1 eV of the edge, that vertical distance falls to about 0.20 eV. The other spin's edge lies about 0.20 eV higher.", "Holes, whose edge lies at the zone-boundary point k = (0, 0.5, −0.5): 170 mₑ along b, 3300 at 7° from the normal to the bc plane and 20000 normal to the ab plane, with a harmonic mean of 480. Their density-of-states mass, that of one band with both spins which would hold as many carriers as all their valleys do, is 15.2 mₑ. At the edge's own wavevector, the next band of its spin lies 0.04 eV lower. Among the states within 0.1 eV of the edge, that vertical distance falls to about 0.03 eV. The other spin's edge lies about 0.61 eV lower.", "HSE06 puts the conduction bottom at zone-boundary point k = (0, 0.5, 0), so the electrons' masses may differ from these.", "HSE06 puts the valence top at zone-boundary point k = (0, 0.5, 0), so the holes' masses may differ from these.", "The gap of these bands, 1.94 eV, is well under HSE06's, 4.10, but HSE06 can overstate the gaps of such compounds, so either may be the nearer.", "The remaining notes are on the crystal's structure and ground state.", "Its volume ends 6% smaller than in the measured structure from which it began. The calculation leaves out thermal and zero-point expansion.", "The magnetic order is undecided, since the lowest states are too close to rank with confidence. The spins lie 7.3 Å or more apart and hardly couple, so they would be paramagnetic at all but the lowest temperatures."], "on_the_method": {"known_error": "We have no test on magnets or on crystals of molecules or on bands as narrow as its electrons' and holes', whose masses depend strongly on the functional, and whose real carriers often hop as small polarons."}}, "run_times": {"this_property": ["r²SCAN+rVV10 single point with band energies, 4 runs (71 atoms, 72 k-points, spin-polarised): from 70 s (bands at 46 k-points) to 2.3 min (bands at 320 k-points) on 16 vCPUs, summing to 7.5 min.", "BoltzTraP2, band interpolation and Boltzmann transport (71 atoms, 7 bands, 46 irreducible k-points): 3 s on 4 vCPUs (AMD EPYC).", "Together these used 2.0 vCPU-hours."]}}